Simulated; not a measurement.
{"formula": "BN", "space_group": "F-43m", "property": "relaxed structure and formation energy", "method": {"name": "r²SCAN", "program": "dft", "known_error": "On compounds other than oxides and halides in our tests, it missed measured formation enthalpies by 0.06 eV per atom and volumes by 1.6% on average. Its competing phases and elements may have used one too. Put on one zero, their energies agreed within 0.13 meV per atom in nine of ten, but about one magnetic run in fifty ended in another state."}, "notes": ["A learned potential took the relaxation's first steps, and DFT finished it. No distortion of lower symmetry was looked for, except any that an order of spins or orbitals brings, so the crystal may be unstable against one.", "The hull is built from a list of measured and predicted phases of these elements, in the same method. Most of those were relaxed by a learned potential and then loosely by DFT, which in a few left the potential's cell as it was.", "The measured crystal that matches it was made under high pressure, and may be only metastable at normal pressure.", "The formation energy is relative to α-rhombohedral B and N₂ molecules.", "A real form can lie above another if it is made at high pressure or temperature. DFT can also misrank two forms, as r²SCAN puts rutile above anatase, and hcp Co above bcc.", "The gap in r²SCAN is typically 20 to 30% too narrow, by our tests."], "values": {"formation_energy_eV_per_atom": -1.32, "energy_above_hull_meV_per_atom": 59, "cohesive_energy_eV_per_atom": 6.81, "band_gap_eV": 5.0, "gap_is_direct": false, "least_direct_gap_eV": 9.59, "density_g_per_cm3": 3.5, "volume_Å3_per_atom": 5.88, "magnetic_order": "none", "dimensions_of_bonding": 3, "is_polar": false, "nearest_neighbours_Å": {"B–N": 1.56}, "neighbours": {"B": "4 N at 1.56 Å", "N": "4 B at 1.56 Å"}, "lowest_mixture_of_other_formulas": [{"formula": "B13N2", "space_group": "R-3m", "share_of_atoms": 0.577, "formation_energy_eV_per_atom": -0.229, "structure_is_from": "the Materials Project"}, {"formula": "N2", "space_group": "Pa-3", "share_of_atoms": 0.423, "formation_energy_eV_per_atom": -0.016, "structure_is_from": "the Materials Project"}], "energy_above_that_mixture_meV_per_atom": -1182}, "measured": ["Measured at an unlisted temperature: a = 3.615 Å (Wyckoff, Crystal Structures, volume 1, 1963; COD 9008834). That crystal was made under high pressure. The relaxed volume is 0.4% smaller.", "The measured cohesive energy is 6.76 eV per atom, with the zero-point energy taken out (quoted by Jana and Śmiga, arXiv:2611.38481, 2026).", "The measured band gap is 6.36 eV, at an unstated temperature, taken here to be of the form with space group F-43m (quoted by Jana and Śmiga, arXiv:2611.38481, 2026).", "The measured bulk modulus is 395 GPa, at 295 K, by x-ray diffraction under pressure, on single crystals (Datchi et al., arXiv:cond-mat/0702656, 2007).", "The measured slope of the bulk modulus with pressure is 3.62, at 295 K, by x-ray diffraction under pressure, on single crystals (Datchi et al., arXiv:cond-mat/0702656, 2007).", "The measured isotropic shear modulus is 410 GPa, corrected for porosity, by resonance ultrasound spectroscopy, on a polycrystal (Nagakubo et al., Applied Physics Letters, 2013).", "The measured isotropic Young's modulus is 909 GPa, from the elastic constants, on a single crystal (quoted by Solozhenko et al., arXiv:1905.04304, 2019).", "The measured isotropic Poisson's ratio is 0.12, on a polycrystal (quoted by Solozhenko et al., arXiv:1905.04304, 2019).", "The measured hardness is 49 GPa, a Vickers hardness, under a high load (assessed by Zerr, Science and Technology of Advanced Materials, 2026).", "The measured Debye temperature is about 1860 K, from the cryogenic heat capacity (assessed by Pässler, Physica Status Solidi (b), 2009).", "The measured heat capacity is 7.98 J/(K·mol of atoms), at 300 K (quoted by Adachi, Properties of Semiconductor Alloys, 2009).", "The measured linear thermal expansion is 1.15 × 10⁻⁶/K, at room temperature (quoted by Schick et al., arXiv:1701.03966, 2017).", "The measured highest Raman-active phonon that isn't an LO mode is 1056 cm⁻¹, by Raman scattering, on a grain of about 200 μm (Chatzakis et al., arXiv:1812.11146, 2018).", "The measured static permittivity is 6.8, from the refractive index's dispersion, on thin platelets (Eremets et al., Physical Review B, 1995).", "The measured electronic permittivity is 4.46, from optical interference spectra, on platelets (Eremets et al., Physical Review B, 1995).", "The measured refractive index is about 2.1, in the infrared, at 300 K (quoted by the Ioffe Institute's archive of semiconductors).", "The measured elastic constants are C₁₁ = 820 GPa, C₁₂ = 190 GPa and C₄₄ = 480 GPa (quoted by Råsander and Moram, arXiv:1505.02379, 2015).", "A measured cohesive energy includes spin–orbit coupling, which usually lowers it, and which matters only with heavier elements. Zero-point motion, which a calculated one leaves out, lowers it too, unless that has been taken out.", "A measured gap includes the effects of vibrations and of spin–orbit coupling, which usually narrow it, and an optical one is lower again by the exciton's binding. Where the gap is indirect, a value that isn't said to be direct or indirect may be the lowest direct gap.", "Measured: band gap 6.4 eV (zincblende, 300 K, indirect).", "Measured: band gap 6.1 eV (cubic, single crystal, indirect, absorption onset, reflectance and transmittance).", "Measured: cohesive energy 309 kcal/mol (cubic, four-coordinate structure).", "Measured: cohesive energy 6.7 eV per atom (zincblende).", "Measured: density 3.49 g/cm³ (cubic (c-BN)).", "Measured: density 3.43 g/cm³ (cubic (cBN), 293 K).", "Measured: density 3.45 g/cm³ (zincblende, 298 K).", "Measured: formation enthalpy -266.8 kJ/mol (cubic (c-BN), 298 K, fluorine combustion calorimetry).", "Measured: formation enthalpy -266.1 kJ/mol (cubic (c-BN), 298 K).", "Measured on BN (hexagonal (layered), P63/mmc): smallest direct gap 6.42 eV (film, 300 K, photocurrent excitation spectroscopy).", "Measured on BN (hexagonal layered, P63/mmc): smallest direct gap 6.36 eV (film, 300 K, photocurrent excitation spectroscopy).", "Measured: volume 5.91 Å³/atom (diffraction)."], "structure": {"cell": {"a": 3.61}, "sites": [["B", "4a", 0, 0, 0], ["N", "4c", 0.25, 0.25, 0.25]], "relaxed_in": "r²SCAN", "before_relaxation": {"source": "a measured one from the Crystallography Open Database", "space_group": "F-43m", "cell": {"a": 3.615}, "sites": [["B", "4a", 0, 0, 0], ["N", "4c", 0.25, 0.25, 0.25]]}}, "notes_on_the_results": {"notes": ["Through its 4 N, B shares corners with 12 B (B–N–B 109°).", "The crystal lies 59 meV per atom above another structure of this formula, a measured one (COD 9008997) in space group P6_3/mmc, whose strongest bonds, judged by their lengths, form layers. That structure has a formation energy of −1.379 eV per atom and 9.3 Å³ per atom, and is listed with 4 atoms in its primitive cell. On its own mesh of k-points, that structure's gap is 4.9 eV in r²SCAN.", "The relaxed crystal is itself among the listed phases, one from the Materials Project, and the Materials Project or the COD lists a sample in its space group.", "No moments survive from a start with parallel spins.", "The band gap is indirect, from Γ to X. The least direct gap lies at Γ."]}, "run_times": {"relaxation_and_ground_state": ["r²SCAN single point, 2 runs (2 atoms): 4 s (9×9×9 k-mesh, spin-polarised) and 4 s (15×15×15 k-mesh) on 4 vCPUs (Intel Xeon).", "r²SCAN relaxation (2 atoms, 9×9×9 k-mesh, 5 steps): 3 s on 4 vCPUs (AMD EPYC 9R45).", "r²SCAN single point with band energies, 2 runs (2 atoms, 9×9×9 k-mesh): 2 s (bands at 5 k-points) and 3 s (bands at 146 k-points) on 4 vCPUs.", "Together these used 64 vCPU-seconds."]}}